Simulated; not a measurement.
{"formula": "Ag2FeGeSe4", "space_group": "Pmn2_1", "property": "band gap", "method": {"name": "HSE06, without phonons or spin–orbit coupling", "program": "dft", "known_error": "In our tests on 44 magnetic insulators of 3d metals, HSE06 missed the measured gap, mostly an edge of absorption, by 0.7 eV on average, and was usually too wide."}, "notes": ["Whether the gap is direct is judged in the zone of the magnetic cell, which is twice as large as the crystal's primitive cell and folds its bands.", "HSE06 can open a false gap in a magnetic chalcogenide, pnictide or intermetallic compound of V, Cr, Fe, Co or Ni that is really a metal, or make a real gap far too wide: in one of our tests three times the measured one.", "The remaining notes are on the crystal's structure and ground state.", "r²SCAN can choose the wrong magnetic order, or give one to a crystal that really has none."], "values": {"band_gap_eV": 1.31, "gap_type": "direct", "least_direct_gap_eV": 1.31}, "structure": {"cell": {"a": 7.962, "b": 7.293, "c": 6.824}, "sites": [["Ag", "4b", 0.2431, 0.1775, 0], ["Fe", "2a", 0, 0.3468, 0.4731], ["Ge", "2a", 0, 0.6626, 0.9816], ["Se", "2a", 0, 0.3674, 0.8316], ["Se", "2a", 0, 0.6487, 0.3323], ["Se", "4b", 0.2526, 0.1713, 0.3828]], "relaxed_in": "r²SCAN", "starting_structure": "a calculated one from the Materials Cloud three-dimensional crystals database, as copied in the data set Massive Atomic Diversity"}, "ground_state": {"method": "r²SCAN", "program": "dft", "energy_above_hull_meV_per_atom": 19, "band_gap_eV": 0.56, "magnetic_order": "antiferromagnetic"}, "run_times": {"this_property": ["HSE06 single point with band energies (32 atoms, 8 k-points, bands at 2 k-points, spin-polarised): 3.3 min on 32 vCPUs (AMD EPYC)."]}}